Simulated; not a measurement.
{"fragment": "I", "formula": "I", "covered_by": "Cl*, 6 in the cell, or 5.7 a nm²", "face": "δ-Ni₂Si(100)", "about": "Part of a network of reactions for the thermal atomic layer deposition of Ni2Si on itself. The slab was cut from the crystal at rev-vdW-DF2's lattice (a = 5.016, b = 3.715, c = 7.040 Å), and is 6.9 Å thick, with its lowest 44% of atoms held and Ni outermost. In rev-vdW-DF2 it had the lowest surface energy, by only 1 to 3%, of 57 endings of 9 low-index faces that aren't polar, each in its smallest cell, at chemical potentials midway between those of the film's equilibria with its two neighbouring solids. In rev-vdW-DF2's tests of this slab with Cl, CO and an adatom, a finer k-mesh than the energies' moved an energy of adsorption by up to 0.007 eV (0.5%), a wider cell (where the site was the same) by 0.009 eV (0.7%), and more held layers by 0.07 eV (5.0%), where the percentages are of those energies' mean size. The film is taken to be this form of the crystal, though it may grow in another, or be amorphous.", "method": "Plane-wave PAW DFT in our DFT code. rev-vdW-DF2 made the structures and vibrations, from starts that learned potentials proposed, and r²SCAN+rVV10, optB88-vdW and RPBE are single points on those structures. optB88-vdW is close kin to rev-vdW-DF2, so their agreement shows little. RPBE has no dispersion, so it binds large fragments too weakly, to the slab and to each other. A star marks what is adsorbed. Energies are electronic, with no zero-point energy unless they say so. PET-MAD ran with D3 dispersion. The slab is Ni48Si24, with its lowest 32 atoms held, in a cell of 1.05 nm² by 22.5 Å, with a dipole correction. Its k-mesh is 2×2 shifted for structures and 3×3 for energies, which are extrapolated from a Gaussian smearing of 0.2 eV. Each energy had a search for lower electronic states. rev-vdW-DF2's also tested for a magnet, and the other methods have spin only where it found one. In a bond or a structure the slab's atoms are marked (s) and the layer's (l), and z is from the slab's highest atom under the layer alone. Atoms count as bonded within 1.22 times the sum of their covalent radii plus 0.1 Å, and hollows of different stacking aren't told apart. Wavenumbers are with the slab held still, so by the reduced mass the stretch of a bond to one of its atoms is too low, by up to about half where that atom is much the lighter. The layer is held still too, so the stretch of a heavy atom's bond to one of its light atoms can be several times too low. The layer's copies are spectators, and whatever the equation names is added to them. Every structure has that same count, which stay whole on the slab but are arranged anew, and its energy is taken against the layer alone, as its own search arranged it, which needn't be the lowest way. What is added can squeeze the spectators into the rest of a small cell, which can cost more than on a wide face at this coverage. Only a metal atom that is added, bare or in a complex, may bond to spectators, and not if one of its ligands is their like. Any other bond to one counts as another species, and so as another step. Whether such a layer would form, or last at a process's temperature, isn't tested here.", "the_layer_alone_in_rev-vdW-DF2": {"copies_by_their_bonds": {"Cl to 2 Ni": 4, "Cl to 1 Ni and 1 Si": 2}}, "known_errors": ["Against 9 binding energies of H, O and small molecules on Ru, Rh and Ir, derived from measurements, the mean absolute error was 0.33 eV (29% of the mean size) in rev-vdW-DF2, 0.49 (43%) in r²SCAN+rVV10, 0.33 (29%) in optB88-vdW and 0.29 (25%) in RPBE. In rev-vdW-DF2, all of them were too strong. RPBE's error is mostly that of NH₃ and two alkanes, which it binds too weakly or not at all. In rev-vdW-DF2, 7 differences between them of over 0.2 eV (0.61 on average) were 25% off, and 100% had the right sign. So rev-vdW-DF2 missed our pass mark (0.2 eV and 25%, with differences under 50% off and 85% right in sign). Trends between faces are barely tested. No measured case had a halogen, a precursor or a large ligand, or was on Mo or a compound.", "That check is of clean faces. Among spectators only two values were checked, water's binding among O on Ru and CO's barrier to burning among O on Rh (with 0.44 of a layer, against the measured 0.5), and the mean absolute error was 0.18 eV (20% of the mean size) in rev-vdW-DF2, 0.33 (37%) in r²SCAN+rVV10, 0.18 (21%) in optB88-vdW and 0.27 (30%) in RPBE. These are too few for a pass.", "A lower arrangement may exist. A fragment that is no step's reactant has seldom had such a start.", "Of 161 random states and tops on covered faces, a search twice as long from another seed found one lower by over 0.1 eV for 29 (18%), by 1.12 eV at most, and only a higher one for 25. It found one for 1 of the 2 that had none.", "In 14 random cases with no spin in the narrower cells, VASP's r²SCAN+rVV10 gave the saddles' heights over their two ends within 0.008 eV of this program's on average (1.0% of their mean size), and 0.04 eV at worst."], "search": "The learned potential PET-MAD relaxed 64 starts, and then 32 changes to the lowest. Some were set aside, as it bonded to a spectator (3 starts). Another learned potential relaxed the lowest again. DFT relaxed 5 of the proposed structures.", "reaction": "I(g) → I*", "its_energy_eV": {"covered": {"rev-vdW-DF2": -2.7, "r²SCAN+rVV10": -2.86, "optB88-vdW": -2.66, "RPBE": -1.91, "range": "0.95 eV, 38% of their mean size (0.20 eV without RPBE)", "signs": "agree"}, "clean": {"rev-vdW-DF2": -3.11, "r²SCAN+rVV10": -3.24, "optB88-vdW": -3.06, "RPBE": -2.54}}, "rise_from_the_clean_face_eV": {"rev-vdW-DF2": 0.41, "r²SCAN+rVV10": 0.37, "optB88-vdW": 0.4, "RPBE": 0.62, "range": "0.25 eV, 56% of their mean size (0.04 eV without RPBE)", "signs": "agree"}, "in_rev-vdW-DF2": {"bonded": "I to 2 Ni", "bonded_on_the_clean_face": "I to 2 Ni", "bonds_to_the_slab_Å": {"I1–Ni(s)": [2.49, 2.61]}, "bader_charge_e": -0.14, "work_function_eV": {"the_layer_alone": 5.86, "with_it": 5.68}, "wavenumbers_cm-1": "48 67 133", "to_the_nearest_spectators_Å": ["I1–Cl(l) 3.82", "I1–Cl(l) 3.82", "I1–Cl(l) 3.84"], "structure_Å": "I1 0.00 0.00 1.79; Ni(s) 0.64 0.67 -0.65; Ni(s) -1.09 -1.15 -0.14; Cl(l) 2.92 -2.44 1.47; Cl(l) -2.60 2.78 1.47; Cl(l) 2.63 2.77 1.41"}, "run_times": ["a search for a fragment's layers with the learned potential PET-MAD (86 atoms): 2,637 s on 16 vCPUs (AMD EPYC).", "anneals by molecular dynamics, and relaxations with a learned potential, and not DFT (78 atoms): 63 s on one shared H100.", "relaxations with a learned potential, and not DFT, 2 runs (78 to 79 atoms): 1 s each on one shared H100.", "rev-vdW-DF2 relaxation of a slab in our DFT code, 9 runs (78 to 79 atoms): 44 to 89 s each on 16 vCPUs (AMD EPYC, Intel Xeon).", "rev-vdW-DF2 single point on a slab in our DFT code, with a search for lower electronic states, 3 runs (78 to 79 atoms): 32 to 695 s each on 16 vCPUs (AMD EPYC, Intel Xeon).", "a search for a fragment's poses with the learned potential PET-MAD (73 atoms): 57 s on 16 vCPUs (AMD EPYC).", "a search for a fragment's poses among spectators with the learned potential PET-MAD (79 atoms): 384 s on 16 vCPUs (Intel Xeon).", "r²SCAN+rVV10 single point on a slab in our DFT code, with a search for lower electronic states, 2 runs (78 to 79 atoms): 183 to 307 s each on 16 vCPUs (AMD EPYC, Intel Xeon).", "optB88-vdW single point on a slab in our DFT code, with a search for lower electronic states, 2 runs (78 to 79 atoms): 41 to 55 s each on 16 vCPUs (AMD EPYC, Intel Xeon).", "RPBE single point on a slab in our DFT code, with a search for lower electronic states, 2 runs (78 to 79 atoms): 54 to 114 s each on 16 vCPUs (AMD EPYC, Intel Xeon).", "rev-vdW-DF2 force constants of an adsorbate by finite differences in our DFT code (79 atoms): 94 s on 16 vCPUs (AMD EPYC)."]}